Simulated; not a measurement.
{"formula": "C5H5AlBr3N", "space_group": "P2_1/c", "property": "relaxed structure and formation energy", "method": {"name": "r²SCAN+rVV10", "program": "dft", "known_error": "On molecular and organic crystals with hydrogen in our tests, none with a Hubbard U, it put 14 formation energies 0.1 eV per atom below their measured enthalpies, and made volumes 5% too small, on average. Its competing phases and elements may have used any of our builds. Put on one zero, their energies agreed within 0.13 meV per atom in nine of ten, but about one magnetic run in fifty ended in another state."}, "notes": ["The hull is built from a list of measured and predicted phases of these elements, in the same method. Most of those were relaxed by a learned potential and then loosely by DFT, which in a few left the potential's cell as it was.", "The formation energy leaves out zero-point energy, which matters with so much hydrogen.", "The cohesive energy is relative to free atoms, and not to free molecules.", "An organic compound can lie far above the hull and still keep, since its bonds change only over high barriers.", "The groups are judged by their atoms' distances, and leave out bonds to metals.", "A label such as H1 counts that element's sites, in the structure's order.", "The formation energy is relative to N₂ molecules, H₂ molecules, fcc Al, graphite and solid Br₂.", "Our list of phases has no other structure of this formula, so none was compared.", "In a crystal of molecules, the gap in r²SCAN+rVV10 was typically 35 to 45% narrower than by G₀W₀ in our tests."], "structure": {"cell": {"a": 6.618, "b": 16.008, "c": 10.114, "beta": 116.87}, "sites": [["N", "4e", 0.2283, 0.1972, 0.2203], ["H", "4e", 0.1088, 0.7128, 0.4302], ["H", "4e", 0.1048, 0.5379, 0.7147], ["H", "4e", 0.2026, 0.5624, 0.4368], ["H", "4e", 0.4393, 0.6703, 0.1303], ["H", "4e", 0.4956, 0.0179, 0.3712], ["Al", "4e", 0.3054, 0.1864, 0.7182], ["C", "4e", 0.0182, 0.1675, 0.1359], ["C", "4e", 0.0314, 0.5836, 0.3678], ["C", "4e", 0.1399, 0.0283, 0.2167], ["C", "4e", 0.3565, 0.0589, 0.304], ["C", "4e", 0.3946, 0.1436, 0.304], ["Br", "4e", 0.029, 0.1248, 0.5126], ["Br", "4e", 0.3379, 0.1266, 0.9325], ["Br", "4e", 0.3494, 0.6865, 0.7841]], "relaxed_in": "r²SCAN+rVV10", "before_relaxation": {"source": "a measured one from the Crystallography Open Database", "space_group": "P2_1/c", "cell": {"a": 6.664, "b": 16.114, "c": 10.27, "beta": 116.77}, "sites": [["N", "4e", 0.2326, 0.1979, 0.2234], ["H", "4e", 0.0913, 0.7057, 0.4112], ["H", "4e", 0.1092, 0.5258, 0.721], ["H", "4e", 0.1726, 0.5672, 0.4143], ["H", "4e", 0.4583, 0.6635, 0.1398], ["H", "4e", 0.472, 0.0237, 0.3593], ["Al", "4e", 0.3086, 0.1863, 0.7229], ["C", "4e", 0.0229, 0.1687, 0.1437], ["C", "4e", 0.0265, 0.5858, 0.3585], ["C", "4e", 0.1406, 0.0305, 0.222], ["C", "4e", 0.3561, 0.06, 0.3043], ["C", "4e", 0.397, 0.1437, 0.3037], ["Br", "4e", 0.0362, 0.1255, 0.5218], ["Br", "4e", 0.3348, 0.1285, 0.9324], ["Br", "4e", 0.3499, 0.6853, 0.7778]]}}, "values": {"formation_energy_eV_per_atom": -0.403, "energy_above_hull_meV_per_atom": 148, "cohesive_energy_eV_per_atom": 4.62, "band_gap_eV": 3.83, "gap_is_direct": true, "least_direct_gap_eV": 3.83, "density_g_per_cm3": 2.4, "volume_Å3_per_atom": 15.93, "magnetic_order": "none", "covalent_groups_of_non_metals_per_formula_unit": {"C5H5N": 1}, "dimensions_of_bonding": 0, "is_polar": false, "nearest_neighbours_Å": {"H–C": 1.08, "N–C": 1.35, "N–Al": 1.93, "Al–Br": 2.28}, "neighbours": {"N": "2 C at 1.35 Å (119° apart) and 1 Al at 1.93 Å", "H1, H2, H3, H4 and H5": "1 C at 1.08 Å", "Al": "1 N at 1.93 Å and 3 Br (1 at 2.28, 1 at 2.29 and 1 at 2.30 Å) [AlNBr₃ tetrahedron, angles 106 to 113°]", "C1 and C5": "1 H at 1.08 Å, 1 N at 1.35 Å and 1 C at 1.38 Å (N–C–C 122°)", "C2, C3 and C4": "1 H at 1.08 Å and 2 C at 1.38 to 1.39 Å (C–C–C 119°)", "Br1, Br2 and Br3": "1 Al at 2.28 to 2.30 Å"}, "lowest_mixture_of_other_formulas": [{"formula": "Al(NH3)Br3", "space_group": "Pbca", "share_of_atoms": 0.533, "formation_energy_eV_per_atom": -0.952, "structure_is_by_analogy": true}, {"formula": "C", "share_of_atoms": 0.3}, {"formula": "CH4", "space_group": "I-43m", "share_of_atoms": 0.167, "formation_energy_eV_per_atom": -0.258, "structure_is_from": "the Materials Project"}], "energy_above_that_mixture_meV_per_atom": 148}, "measured": ["Measured at 123 K: a = 6.664 Å, b = 16.114 Å, c = 10.270 Å and β = 116.77° (Timoshkin et al., Inorganic Chemistry, 2012; COD 4330869). The relaxed volume is 2.9% smaller. In the measured cell, the relaxed fractional coordinates put every atom but H within 0.10 Å of its measured place, and every H within 0.24 Å. A measured place of H is often rough, above all where it was found with X-rays, which hardly see H and put it too near the atom that it is bonded to.", "Measured: volume 16.41 Å³/atom (123 K, diffraction)."], "notes_on_the_results": {"notes": ["DFT reaches this structure both by itself and after a learned potential has taken the relaxation's first steps. No distortion of lower symmetry was looked for, except any that an order of spins or orbitals brings, so the crystal may be unstable against one.", "The strongest bonds, judged by their lengths, form separate AlC₅NH₅Br₃ groups, and the shortest contact between those is H–H at 2.64 Å. Between atoms other than H it is N–Br at 3.49 Å.", "The relaxed crystal is itself among the listed phases, and the Materials Project or the COD lists a sample in its space group.", "No moments survive from a start with parallel spins.", "The band gap is direct, at the zone-boundary point k = (0.5, 0, 0). Here k is in the reciprocal axes of the conventional cell."]}, "run_times": {"relaxation_and_ground_state": ["The learned potential PET-MAD, first guess at the structure, which DFT may not use (60 atoms): 24 s on 4 vCPUs (Intel Xeon).", "r²SCAN+rVV10 single point, 2 runs (60 atoms, 12 k-points, spin-polarised): 20 to 22 s each on 16 vCPUs (Intel Xeon).", "r²SCAN+rVV10 relaxation, 3 runs (60 atoms): from 24 s (6 k-points, 8 steps) to 63 s (12 k-points, 10 steps) on 16 vCPUs (Intel Xeon), summing to 2.0 min.", "r²SCAN+rVV10 single point with band energies, 2 runs (60 atoms, 12 k-points): 12 s (bands at 5 k-points) and 23 s (bands at 28 k-points) on 16 vCPUs.", "Together these used 55 vCPU-minutes."]}}